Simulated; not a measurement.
{"formula": "Y3CoZn", "space_group": "C2/m", "property": "altermagnetism and spin splitting", "method": {"name": "r²SCAN", "program": "dft", "known_error": "Its classing of a given order agreed with a second analysis for all 137 antiferromagnets in our tests, so it is as sure as the calculated order and structure."}, "notes": ["The remaining notes are on the crystal's structure and ground state.", "r²SCAN puts the magnetic metals Cr, Fe and Co too low in energy beside many of their compounds, so one that has been made can seem unstable, most of all where that element is among its competing phases.", "r²SCAN can give a metal moments that are too large, or that the real one lacks, and can choose the wrong order."], "values": {"is_altermagnet": false, "largest_spin_moment_within_a_sphere_μB": 1.14}, "structure": {"cell": {"a": 9.989, "b": 6.249, "c": 8.652, "beta": 116.34}, "sites": [["Y", "4i", 0.023, 0, 0.2321], ["Y", "4i", 0.2938, 0, 0.6726], ["Y", "4i", 0.3125, 0, 0.1306], ["Co", "4g", 0, 0.318, 0], ["Zn", "4h", 0, 0.2969, 0.5]], "relaxed_in": "r²SCAN", "starting_structure": "a calculated one from the Alexandria database"}, "ground_state": {"method": "r²SCAN", "program": "dft", "energy_above_hull_meV_per_atom": 89, "magnetic_order": "antiferromagnetic"}, "notes_on_the_results": {"notes": ["In the calculated order, spins are parallel out to 7.35 Å, and opposed in all of the Co–Co pairs at 7.89 Å and in all at 8.44 Å. The real crystal's pattern can be another.", "It isn't an altermagnet, since a translation takes one spin's atoms to the other's, which makes the two spins' bands the same at every k-point. None of the orders that were searched is one."]}}